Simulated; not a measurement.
{"formula": "K3PdHS2O6Cl2", "space_group": "Cmc2_1", "property": "elastic stiffness", "method": {"name": "r²SCAN, from the stresses under small strains with the atoms relaxed, at 0 K", "program": "dft", "known_error": "In our tests of r²SCAN on semiconductors and insulators without moments, the bulk modulus was typically 6% from the measured one (167 crystals), and the shear modulus 4%, mostly too high (57)."}, "notes": ["The remaining notes are on the crystal's structure and ground state.", "In our tests on compounds of Rh, Ir, Pd, Pt or Au with oxygen or a halogen, the gap in r²SCAN was typically 30 to 50% narrower than HSE06's, which may itself be too wide."], "caution": "Some of these results are doubtful; see the notes after them.", "structure": {"cell": {"a": 15.113, "b": 10.405, "c": 7.034}, "sites": [["K", "4a", 0, 0.1226, 0], ["K", "8b", 0.2232, 0.3571, 0.1813], ["Pd", "4a", 0, 0.2495, 0.5257], ["H", "4a", 0, 0.4924, 0.7517], ["S", "8b", 0.1091, 0.3544, 0.6822], ["Cl", "8b", 0.1119, 0.1191, 0.3752], ["O", "8b", 0.0787, 0.4882, 0.7459], ["O", "8b", 0.1286, 0.2763, 0.8534], ["O", "8b", 0.1897, 0.3745, 0.5691]], "relaxed_in": "r²SCAN", "starting_structure": "a calculated one from the Materials Project"}, "values": {"bulk_modulus_GPa": null, "shear_modulus_GPa": null, "young_modulus_GPa": null, "poisson_ratio": null, "elastically_stable": null, "elastic_constants_GPa": null, "density_g_per_cm3": 2.74}, "measured": ["Measured: density 2.69 g/cm³ (orthorhombic, single crystal).", "Measured: density 2.757 g/cm³ (orthorhombic, single crystal, X-ray density)."], "ground_state": {"method": "r²SCAN", "program": "dft", "energy_above_hull_meV_per_atom": 62, "magnetic_order": "none"}, "notes_on_the_results": {"notes": ["A strain of about 1% moves atoms by up to 0.16 Å, too far for the stresses to be taken as linear in it, so there are no reliable elastic constants. The crystal is very soft along that motion, or unstable. Atoms of the site H move furthest, one of them roughly along [1−10], under the strain ε₂ = −1%, ε₅ = +1.5% (x along a and y in the plane of a and b).", "A linear fit to the stresses all the same gives, in GPa, C₁₁ = 45.9, C₁₂ = 21.0, C₁₃ = 11.0, C₂₂ = 29.0, C₂₃ = 12.3, C₃₃ = 33.8, C₄₄ = 8.9, C₅₅ = 11.3, C₆₆ = 6.3 (atoms relaxed under strains of about 1%, x along a and y in the plane of a and b). Hill's mean of those gives a bulk modulus of 21.4 GPa and a shear modulus of 9.1 GPa. These numbers may be far off, and don't count as results."]}, "run_times": {"this_property": ["r²SCAN relaxation in a fixed cell for the elastic constants, 6 runs (30 atoms, 36 k-points): from 47 s (6 steps) to 90 s (12 steps) on 16 vCPUs (AMD EPYC), summing to 6.8 min."]}}